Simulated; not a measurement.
{"formula": "Sr2NiGe", "space_group": "R3m", "property": "orbital make-up of the electronic states", "method": {"name": "r²SCAN+rVV10, with Löwdin's projections of the states", "program": "our DFT code", "known_error": "In our tests on 61 crystals, our DFT code and VASP agreed within 0.05 eV on a centre and 1 point on a share nine times in ten, but another choice of orbitals often changes a share by 10 to 60% of itself, and typically moves a centre by 0.1 eV, or by 0.3 for an early metal's d and 0.7 for a metal's p."}, "notes": ["Our DFT code projects the states on free atoms' orbitals, made orthogonal by Löwdin's method, and our own script averages over energy, so counts and shares are approximate.", "A shell's centre is the mean energy of the middle 80% of its filled states, over all its element's atoms, and its marks are the means around their 10% and 90% points. Its count includes its share of the bonds, so a formally empty shell has one too.", "Energies are from the Fermi level, and states are counted down to −12 eV, or −17 for Ge 4s and Ge 4p. A shell may have gaps between its marks, so its centre is a mean and needn't be a level. Weight in a distant band can pull a mark far out, and the centre too.", "Densities of states are of both spins, and are converged to about 5%, except beside narrow peaks and in dips. Those at the Fermi level are averaged over about 0.1 eV, so beside a steep edge they take in its tail.", "The rest of the states lies in shells that aren't named, such as most elements' outer s, or in no orbital, as between the atoms. Most metals' empty p shells aren't projected on, so their neighbours' counts and shares take in part of that weight.", "The empty d shell of Sr is projected on for the shares, and not for the counts.", "The d shell of Sr is wide enough to take in part of the neighbours' states, so its weight at the Fermi level can be too high."], "structure": {"cell": {"a": 4.198, "c": 24.431}, "sites": [["Sr", "3a", 0, 0, 0], ["Sr", "3a", 0, 0, 0.1671], ["Ni", "3a", 0, 0, 0.4168], ["Ge", "3a", 0, 0, 0.7502]], "relaxed_in": "r²SCAN+rVV10", "starting_structure": "a calculated one from the Alexandria database"}, "values": {"filled_shells": {"Ni 3d": {"electrons_per_atom": 9.0, "centre_eV": -1.61, "lower_mark_eV": -2.6, "upper_mark_eV": -0.7}, "Ge 4s": {"electrons_per_atom": 1.7, "centre_eV": -8.5, "lower_mark_eV": -9.1, "upper_mark_eV": -4.9}, "Ge 4p": {"electrons_per_atom": 3.8, "centre_eV": -2.32, "lower_mark_eV": -4.0, "upper_mark_eV": -0.3}}, "states_at_the_fermi_level_per_eV_per_atom": 0.83, "mean_states_per_eV_per_atom_in_ranges_from_the_fermi_level": {"−1.5 to 0 eV": 0.99, "−0.3 to 0 eV": 0.81, "0 to 0.3 eV": 0.89, "0 to 1.5 eV": 0.75}, "shares_at_the_fermi_level_percent": {"Sr 4d": 33, "Ge 4p": 28, "Ni 3d": 24, "Ge 4s": 1, "the rest": 15}, "states_at_the_fermi_level_per_eV_per_atom_of_its_element": {"Sr 4d": 0.55, "Ni 3d": 0.8, "Ge 4s": 0.026, "Ge 4p": 0.92}}, "ground_state": {"method": "r²SCAN+rVV10", "program": "our DFT code", "energy_above_hull_meV_per_atom": 90, "magnetic_order": "none"}, "notes_on_the_results": {"notes": ["Within 1.5 eV of the Fermi level the density of states, per eV and atom and averaged over about 0.1 eV, is highest (4.37) at the lower end of that range. Within 1.5 eV of the Fermi level it is lowest (0.52) at +0.45 eV."]}, "run_times": {"this_property": ["Our DFT code, r²SCAN+rVV10 single point with density of states, 2 runs (4 atoms, 10×10×10 k-mesh, 18×18×18 k-mesh for the density of states): 30 to 31 s each on 16 vCPUs (AMD EPYC).", "Of these, the runs added for the analysis of the shells (methods run: r²SCAN+rVV10) used 8.3 vCPU-minutes.", "Of these, the runs added for the analysis of the Fermi level (methods run: r²SCAN+rVV10) used 8.0 vCPU-minutes.", "A calculation may also rest on runs that weren't added for it."]}}